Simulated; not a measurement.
{"material": "amorphous Nb₀.₇Hf₀.₃O₂.₃₅ on 4H-SiC", "family": "amorphous insulators on GaN and silicon carbide", "design": {"channel": "4H-SiC", "host": "Nb", "guest": "Hf", "share": 0.3, "nitrogen": 0}, "what": "one periodic stack of amorphous Nb₀.₇Hf₀.₃O₂.₃₅ and 4H-SiC(0001), with two interfaces", "formula": "Hf8Nb20C120H24O78Si120", "method": "Quenched from the melt with the learned potential PET-MAD, and partly relaxed in r²SCAN with the channel's inner planes held. The barriers use this stack's line-up, HSE06 edges for the channel, and dielectric-dependent PBE0 edges for the vibrating glass. The channel is two mirrored halves, whose backs are capped with hydrogen and face each other across a gap.", "check_against_measurements": {"summary": "Barriers for holes were compared with 18 photoemission values from three groups, mostly of simple oxides on GaN. A change of insulator within one group's values was 0.63 eV off, against 1.03 eV for predicting no change, but among the metal oxides alone it was hardly better than predicting no change. Barriers for electrons failed the same check (1.6 eV off, no better than no change), and oxynitrides, the interface's own dipole and the other properties are unchecked.", "properties": {"barrier for holes": {"bar": "missed, with an error in a change of 0.63 eV, where 0.5 was allowed and predicting no change gives 1.03", "least_change_taken_as_resolved": "0.65 eV"}}, "failed": {"barrier for electrons": "an error in a change of 1.63 eV, against a bar of 0.50 and 1.60 for predicting no change"}}, "known_limit": "Against 12 measured cases on GaN and SiC, ten of this method's conduction edges were within about 0.8 eV, as often high as low. MgO's was about 3 eV too low, and that of an oxide of Al and Ti 1.5 eV too high. So a change in the barrier for electrons between insulators was no better than predicting none.", "caveats": ["By our own rule, a cell is partly crystallised if its cations' strongest Bragg peak is over half a perfect crystal's. Glassy ones have 0.15 to 0.4 of it, and some lie between.", "The hybrid's gaps of these glasses can miss those of real films by about 2 eV either way. Silica's is 9.9 eV against a measured 8.9 (Afanas'ev and Stesmans, 2000), and MgO's barriers on GaN are 2.3 eV for holes and 0.1 for electrons, against a measured 1.2 and 2.8 (Supardan and colleagues, 2019)."], "quench_ps": 13.8, "partly_crystallised": false, "strongest_bragg_peak_of_the_cations": 0.273, "barriers_ev": {"electrons": -0.807, "holes": 3.214}, "r2scan_gap_at_one_k_point_ev": 0.099, "largest_force_left_ev_angstrom": 0.231, "structure_from_learned_potential": {"lattice_angstrom": [[9.228, 5.328, 0.0], [-9.228, 5.328, 0.0], [0.0, 0.0, 48.057]], "sites_fractional": [["Si", 0.004, 0.5027, 0.5701], ["Si", 0.1651, 0.833, 0.5695], ["Si", 0.0015, 0.9999, 0.5704], ["Si", 0.1651, 0.3336, 0.5718], ["Si", 0.3358, 0.6715, 0.5714], ["Si", 0.332, 0.1628, 0.5707], ["Si", 0.5029, 0.5042, 0.5715], ["Si", 0.667, 0.8359, 0.5706], ["Si", 0.4951, 0.9999, 0.569], ["Si", 0.6665, 0.3331, 0.5724], ["Si", 0.8335, 0.6707, 0.5706], ["Si", 0.8357, 0.1693, 0.5716], ["C", 0.1692, 0.6685, 0.5568], ["C", 0.3305, 0.999, 0.5559], ["C", 0.1677, 0.1682, 0.5578], ["C", 0.3341, 0.5019, 0.5588], ["C", 0.5011, 0.8352, 0.5569], ["C", 0.5001, 0.3342, 0.5587], ["C", 0.6672, 0.6692, 0.557], ["C", 0.8345, 0.0018, 0.5579], ["C", 0.6667, 0.1675, 0.5581], ["C", 0.8334, 0.5012, 0.5586], ["C", 0.9996, 0.8334, 0.5565], ["C", 0.0003, 0.3345, 0.557], ["Si", 0.1673, 0.6669, 0.5179], ["Si", 0.3325, 0.9997, 0.5174], ["Si", 0.1668, 0.1671, 0.5184], ["Si", 0.3333, 0.5003, 0.5188], ["Si", 0.5, 0.8333, 0.5179], ["Si", 0.5001, 0.3335, 0.5187], ["Si", 0.6667, 0.6672, 0.5181], ["Si", 0.8335, 0.0004, 0.5184], ["Si", 0.6671, 0.1673, 0.5185], ["Si", 0.833, 0.5, 0.5186], ["Si", 0.9998, 0.8332, 0.5178], ["Si", 0.0, 0.3333, 0.5182], ["C", 0.1667, 0.5, 0.5049], ["C", 0.3333, 0.8333, 0.5049], ["C", 0.1667, 1.0, 0.5049], ["C", 0.3333, 0.3333, 0.5049], ["C", 0.5, 0.6667, 0.5049], ["C", 0.5, 0.1667, 0.5049], ["C", 0.6667, 0.5, 0.5049], ["C", 0.8333, 0.8333, 0.5049], ["C", 0.6667, 1.0, 0.5049], ["C", 0.8333, 0.3333, 0.5049], ["C", 0.0, 0.6667, 0.5049], ["C", 0.0, 0.1667, 0.5049], ["Si", 0.1667, 0.5, 0.4655], ["Si", 0.3333, 0.8333, 0.4655], ["Si", 0.1667, 1.0, 0.4655], ["Si", 0.3333, 0.3333, 0.4655], ["Si", 0.5, 0.6667, 0.4655], ["Si", 0.5, 0.1667, 0.4655], ["Si", 0.6667, 0.5, 0.4655], ["Si", 0.8333, 0.8333, 0.4655], ["Si", 0.6667, 1.0, 0.4655], ["Si", 0.8333, 0.3333, 0.4655], ["Si", 0.0, 0.6667, 0.4655], ["Si", 0.0, 0.1667, 0.4655], ["C", 0.1667, 0.6667, 0.4523], ["C", 0.3333, 0.0, 0.4523], ["C", 0.1667, 0.1667, 0.4523], ["C", 0.3333, 0.5, 0.4523], ["C", 0.5, 0.8333, 0.4523], ["C", 0.5, 0.3333, 0.4523], ["C", 0.6667, 0.6667, 0.4523], ["C", 0.8333, 0.0, 0.4523], ["C", 0.6667, 0.1667, 0.4523], ["C", 0.8333, 0.5, 0.4523], ["C", 0.0, 0.8333, 0.4523], ["C", 0.0, 0.3333, 0.4523], ["Si", 0.1667, 0.6667, 0.4131], ["Si", 0.3333, 0.0, 0.4131], ["Si", 0.1667, 0.1667, 0.4131], ["Si", 0.3333, 0.5, 0.4131], ["Si", 0.5, 0.8333, 0.4131], ["Si", 0.5, 0.3333, 0.4131], ["Si", 0.6667, 0.6667, 0.4131], ["Si", 0.8333, 0.0, 0.4131], ["Si", 0.6667, 0.1667, 0.4131], ["Si", 0.8333, 0.5, 0.4131], ["Si", 0.0, 0.8333, 0.4131], ["Si", 0.0, 0.3333, 0.4131], ["C", 1.0, 0.5, 0.4001], ["C", 0.1667, 0.8333, 0.4001], ["C", 0.0, 0.0, 0.4001], ["C", 0.1667, 0.3333, 0.4001], ["C", 0.3333, 0.6667, 0.4001], ["C", 0.3333, 0.1667, 0.4001], ["C", 0.5, 0.5, 0.4001], ["C", 0.6667, 0.8333, 0.4001], ["C", 0.5, 1.0, 0.4001], ["C", 0.6667, 0.3333, 0.4001], ["C", 0.8333, 0.6667, 0.4001], ["C", 0.8333, 0.1667, 0.4001], ["Si", 1.0, 0.5, 0.3607], ["Si", 0.1667, 0.8333, 0.3607], ["Si", 0.0, 0.0, 0.3607], ["Si", 0.1667, 0.3333, 0.3607], ["Si", 0.3333, 0.6667, 0.3607], ["Si", 0.3333, 0.1667, 0.3607], ["Si", 0.5, 0.5, 0.3607], ["Si", 0.6667, 0.8333, 0.3607], ["Si", 0.5, 1.0, 0.3607], ["Si", 0.6667, 0.3333, 0.3607], ["Si", 0.8333, 0.6667, 0.3607], ["Si", 0.8333, 0.1667, 0.3607], ["C", 0.1667, 0.6667, 0.3475], ["C", 0.3333, 0.0, 0.3475], ["C", 0.1667, 0.1667, 0.3475], ["C", 0.3333, 0.5, 0.3475], ["C", 0.5, 0.8333, 0.3475], ["C", 0.5, 0.3333, 0.3475], ["C", 0.6667, 0.6667, 0.3475], ["C", 0.8333, 0.0, 0.3475], ["C", 0.6667, 0.1667, 0.3475], ["C", 0.8333, 0.5, 0.3475], ["C", 0.0, 0.8333, 0.3475], ["C", 0.0, 0.3333, 0.3475], ["H", 0.1667, 0.6667, 0.3253], ["H", 0.3333, 0.0, 0.3253], ["H", 0.1667, 0.1667, 0.3253], ["H", 0.3333, 0.5, 0.3253], ["H", 0.5, 0.8333, 0.3253], ["H", 0.5, 0.3333, 0.3253], ["H", 0.6667, 0.6667, 0.3253], ["H", 0.8333, 0.0, 0.3253], ["H", 0.6667, 0.1667, 0.3253], ["H", 0.8333, 0.5, 0.3253], ["H", 0.0, 0.8333, 0.3253], ["H", 0.0, 0.3333, 0.3253], ["Si", 0.9994, 0.505, 0.0019], ["Si", 0.1696, 0.8367, 0.0006], ["Si", 0.0011, 0.9993, 0.0023], ["Si", 0.1629, 0.3319, 0.9994], ["Si", 0.3315, 0.6703, 0.9982], ["Si", 0.329, 0.167, 0.9999], ["Si", 0.4993, 0.5039, 0.999], ["Si", 0.6734, 0.8382, 0.0007], ["Si", 0.5018, 0.0072, 0.0001], ["Si", 0.6727, 0.3384, 0.0001], ["Si", 0.8321, 0.6678, 0.0019], ["Si", 0.8343, 0.1688, 0.0009], ["C", 0.1695, 0.6704, 0.0134], ["C", 0.335, 0.0044, 0.0136], ["C", 0.1664, 0.1685, 0.0139], ["C", 0.3316, 0.5024, 0.0114], ["C", 0.5014, 0.8366, 0.0111], ["C", 0.5001, 0.3355, 0.0112], ["C", 0.6645, 0.6677, 0.0136], ["C", 0.8362, 0.0034, 0.0143], ["C", 0.6675, 0.17, 0.0137], ["C", 0.8323, 0.5027, 0.0147], ["C", 0.001, 0.8329, 0.014], ["C", 0.0005, 0.3365, 0.0132], ["Si", 0.1677, 0.6675, 0.0525], ["Si", 0.3337, 0.001, 0.0525], ["Si", 0.1668, 0.1671, 0.0527], ["Si", 0.3329, 0.5007, 0.0517], ["Si", 0.4998, 0.8337, 0.0517], ["Si", 0.5, 0.3337, 0.0517], ["Si", 0.6658, 0.6664, 0.0526], ["Si", 0.8338, 0.0006, 0.0529], ["Si", 0.6666, 0.1673, 0.0525], ["Si", 0.8328, 0.5001, 0.0531], ["Si", 0.0004, 0.833, 0.0529], ["Si", 0.0002, 0.3337, 0.0524], ["C", 0.1667, 0.5, 0.0654], ["C", 0.3333, 0.8333, 0.0654], ["C", 0.1667, 1.0, 0.0654], ["C", 0.3333, 0.3333, 0.0654], ["C", 0.5, 0.6667, 0.0654], ["C", 0.5, 0.1667, 0.0654], ["C", 0.6667, 0.5, 0.0654], ["C", 0.8333, 0.8333, 0.0654], ["C", 0.6667, 1.0, 0.0654], ["C", 0.8333, 0.3333, 0.0654], ["C", 0.0, 0.6667, 0.0654], ["C", 0.0, 0.1667, 0.0654], ["Si", 0.1667, 0.5, 0.1048], ["Si", 0.3333, 0.8333, 0.1048], ["Si", 0.1667, 1.0, 0.1048], ["Si", 0.3333, 0.3333, 0.1048], ["Si", 0.5, 0.6667, 0.1048], ["Si", 0.5, 0.1667, 0.1048], ["Si", 0.6667, 0.5, 0.1048], ["Si", 0.8333, 0.8333, 0.1048], ["Si", 0.6667, 1.0, 0.1048], ["Si", 0.8333, 0.3333, 0.1048], ["Si", 0.0, 0.6667, 0.1048], ["Si", 0.0, 0.1667, 0.1048], ["C", 0.1667, 0.6667, 0.1179], ["C", 0.3333, 0.0, 0.1179], ["C", 0.1667, 0.1667, 0.1179], ["C", 0.3333, 0.5, 0.1179], ["C", 0.5, 0.8333, 0.1179], ["C", 0.5, 0.3333, 0.1179], ["C", 0.6667, 0.6667, 0.1179], ["C", 0.8333, 0.0, 0.1179], ["C", 0.6667, 0.1667, 0.1179], ["C", 0.8333, 0.5, 0.1179], ["C", 0.0, 0.8333, 0.1179], ["C", 0.0, 0.3333, 0.1179], ["Si", 0.1667, 0.6667, 0.1572], ["Si", 0.3333, 0.0, 0.1572], ["Si", 0.1667, 0.1667, 0.1572], ["Si", 0.3333, 0.5, 0.1572], ["Si", 0.5, 0.8333, 0.1572], ["Si", 0.5, 0.3333, 0.1572], ["Si", 0.6667, 0.6667, 0.1572], ["Si", 0.8333, 0.0, 0.1572], ["Si", 0.6667, 0.1667, 0.1572], ["Si", 0.8333, 0.5, 0.1572], ["Si", 0.0, 0.8333, 0.1572], ["Si", 0.0, 0.3333, 0.1572], ["C", 1.0, 0.5, 0.1702], ["C", 0.1667, 0.8333, 0.1702], ["C", 0.0, 0.0, 0.1702], ["C", 0.1667, 0.3333, 0.1702], ["C", 0.3333, 0.6667, 0.1702], ["C", 0.3333, 0.1667, 0.1702], ["C", 0.5, 0.5, 0.1702], ["C", 0.6667, 0.8333, 0.1702], ["C", 0.5, 1.0, 0.1702], ["C", 0.6667, 0.3333, 0.1702], ["C", 0.8333, 0.6667, 0.1702], ["C", 0.8333, 0.1667, 0.1702], ["Si", 1.0, 0.5, 0.2096], ["Si", 0.1667, 0.8333, 0.2096], ["Si", 0.0, 0.0, 0.2096], ["Si", 0.1667, 0.3333, 0.2096], ["Si", 0.3333, 0.6667, 0.2096], ["Si", 0.3333, 0.1667, 0.2096], ["Si", 0.5, 0.5, 0.2096], ["Si", 0.6667, 0.8333, 0.2096], ["Si", 0.5, 1.0, 0.2096], ["Si", 0.6667, 0.3333, 0.2096], ["Si", 0.8333, 0.6667, 0.2096], ["Si", 0.8333, 0.1667, 0.2096], ["C", 0.1667, 0.6667, 0.2227], ["C", 0.3333, 0.0, 0.2227], ["C", 0.1667, 0.1667, 0.2227], ["C", 0.3333, 0.5, 0.2227], ["C", 0.5, 0.8333, 0.2227], ["C", 0.5, 0.3333, 0.2227], ["C", 0.6667, 0.6667, 0.2227], ["C", 0.8333, 0.0, 0.2227], ["C", 0.6667, 0.1667, 0.2227], ["C", 0.8333, 0.5, 0.2227], ["C", 0.0, 0.8333, 0.2227], ["C", 0.0, 0.3333, 0.2227], ["H", 0.1667, 0.6667, 0.245], ["H", 0.3333, 0.0, 0.245], ["H", 0.1667, 0.1667, 0.245], ["H", 0.3333, 0.5, 0.245], ["H", 0.5, 0.8333, 0.245], ["H", 0.5, 0.3333, 0.245], ["H", 0.6667, 0.6667, 0.245], ["H", 0.8333, 0.0, 0.245], ["H", 0.6667, 0.1667, 0.245], ["H", 0.8333, 0.5, 0.245], ["H", 0.0, 0.8333, 0.245], ["H", 0.0, 0.3333, 0.245], ["O", 0.3746, 0.0254, 0.6896], ["O", 0.6386, 0.0649, 0.7245], ["O", 0.6558, 0.8335, 0.6049], ["Nb", 0.6604, 0.6566, 0.6333], ["O", 0.9228, 0.8728, 0.8704], ["O", 0.5258, 0.5273, 0.6052], ["O", 0.1428, 0.4977, 0.6508], ["O", 0.3042, 0.1526, 0.9654], ["O", 0.554, 0.7237, 0.6526], ["O", 0.9232, 0.1105, 0.7525], ["O", 0.133, 0.4345, 0.8774], ["Nb", 0.0015, 0.2988, 0.6333], ["O", 0.8405, 0.8127, 0.6506], ["O", 0.9994, 0.1798, 0.6572], ["Nb", 0.3324, 0.4547, 0.8009], ["O", 0.1892, 0.9414, 0.8546], ["Hf", 0.9383, 0.4346, 0.8787], ["Nb", 0.0417, 0.2003, 0.7839], ["O", 0.3313, 0.1368, 0.604], ["O", 0.4067, 0.6585, 0.7992], ["O", 0.5749, 0.0779, 0.6484], ["O", 0.9243, 0.7391, 0.9217], ["Nb", 0.9519, 0.0421, 0.8554], ["O", 0.8013, 0.0606, 0.8673], ["O", 0.6804, 0.5106, 0.6512], ["Nb", 0.3685, 0.053, 0.6365], ["O", 0.1514, 0.3268, 0.6053], ["O", 0.8307, 0.3503, 0.9175], ["O", 0.4945, 0.4778, 0.8837], ["Nb", 0.269, 0.663, 0.9247], ["O", 0.9925, 0.5218, 0.969], ["O", 0.2569, 0.8327, 0.9124], ["Nb", 0.2719, 0.3796, 0.8786], ["O", 0.0738, 0.5636, 0.9194], ["O", 0.6577, 0.7285, 0.9203], ["Nb", 0.1598, 0.6536, 0.6321], ["O", 0.6645, 0.018, 0.9152], ["O", 0.8952, 0.3512, 0.8402], ["Nb", 0.5054, 0.849, 0.813], ["O", 0.6302, 0.9285, 0.7801], ["Hf", 0.1394, 0.1596, 0.9386], ["O", 0.176, 0.9874, 0.6502], ["O", 0.3273, 0.8319, 0.6473], ["O", 0.3232, 0.5193, 0.9157], ["O", 0.344, 0.8562, 0.8232], ["O", 0.8322, 0.6884, 0.6046], ["Nb", 0.5829, 0.93, 0.8813], ["O", 0.3685, 0.1198, 0.8058], ["O", 0.2364, 0.2423, 0.7826], ["O", 0.3414, 0.6924, 0.6055], ["O", 0.9918, 0.6328, 0.8736], ["O", 0.8477, 0.1767, 0.6053], ["Hf", 0.3239, 0.0002, 0.9396], ["O", 0.6996, 0.3488, 0.9661], ["O", 0.0034, 0.9878, 0.9682], ["Nb", 0.8417, 0.8504, 0.94], ["O", 0.4789, 0.0163, 0.8728], ["O", 0.3105, 0.2924, 0.9137], ["O", 0.866, 0.2306, 0.7895], ["O", 0.6387, 0.1971, 0.7726], ["Nb", 0.729, 0.0928, 0.7584], ["Hf", 0.6921, 0.1763, 0.9402], ["Nb", 0.7438, 0.2674, 0.8145], ["O", 0.45, 0.2156, 0.739], ["O", 0.8511, 0.3408, 0.6501], ["O", 0.5985, 0.0831, 0.8255], ["O", 0.0242, 0.5117, 0.6038], ["O", 0.322, 0.4144, 0.8387], ["O", 0.3246, 0.6778, 0.963], ["Hf", 0.5227, 0.8762, 0.6319], ["O", 0.1525, 0.3089, 0.9658], ["Hf", 0.8684, 0.5342, 0.9403], ["O", 0.405, 0.2146, 0.8618], ["Hf", 0.0737, 0.8295, 0.8885], ["O", 0.0241, 0.692, 0.6481], ["O", 0.8265, 0.668, 0.9679], ["Nb", 0.007, 0.8544, 0.6316], ["O", 0.1892, 0.8502, 0.9672], ["O", 0.4911, 0.4619, 0.7835], ["O", 0.8237, 0.1629, 0.9674], ["O", 0.4559, 0.2336, 0.6508], ["Hf", 0.4864, 0.2722, 0.7782], ["Nb", 0.5178, 0.5385, 0.9251], ["O", 0.9317, 0.0267, 0.9222], ["O", 0.1531, 0.8233, 0.6036], ["Nb", 0.3702, 0.0415, 0.8399], ["O", 0.1371, 0.4047, 0.7907], ["O", 0.6469, 0.4648, 0.9222], ["O", 0.7065, 0.3556, 0.8729], ["O", 0.6663, 0.3292, 0.6065], ["O", 0.4383, 0.7648, 0.8976], ["O", 0.4743, 0.9897, 0.6026], ["O", 0.12, 0.1815, 0.873], ["O", 0.5069, 0.1719, 0.9194], ["O", 0.6547, 0.3084, 0.6895], ["Nb", 0.5412, 0.3126, 0.8898], ["Nb", 0.5218, 0.1507, 0.7088], ["O", 0.0061, 0.9858, 0.604], ["O", 0.7072, 0.8483, 0.9674], ["O", 0.656, 0.374, 0.8088], ["O", 0.4971, 0.5143, 0.9646], ["O", 0.5035, 0.028, 0.9657], ["Nb", 0.6739, 0.3252, 0.6469], ["O", 0.5838, 0.826, 0.8451], ["O", 0.9804, 0.076, 0.8158], ["O", 0.1687, 0.0075, 0.9177]]}, "structure_after_r2scan": {"lattice_angstrom": [[9.228, 5.328, 0.0], [-9.228, 5.328, 0.0], [0.0, 0.0, 48.057]], "sites_fractional": [["Si", 0.0033, 0.5015, 0.5696], ["Si", 0.1642, 0.8319, 0.5691], ["Si", 0.0008, 0.9986, 0.57], ["Si", 0.1647, 0.3326, 0.5712], ["Si", 0.3345, 0.67, 0.5708], ["Si", 0.3315, 0.162, 0.5699], ["Si", 0.5023, 0.5029, 0.5708], ["Si", 0.666, 0.8346, 0.5701], ["Si", 0.4946, 0.9984, 0.5684], ["Si", 0.6658, 0.3315, 0.5717], ["Si", 0.8323, 0.6695, 0.5702], ["Si", 0.8356, 0.1684, 0.571], ["C", 0.1681, 0.6676, 0.5565], ["C", 0.3299, 0.9979, 0.5556], ["C", 0.1668, 0.167, 0.5576], ["C", 0.3333, 0.5006, 0.5586], ["C", 0.5001, 0.8338, 0.5566], ["C", 0.4995, 0.3331, 0.5584], ["C", 0.6665, 0.6682, 0.5568], ["C", 0.8339, 0.0006, 0.5577], ["C", 0.6661, 0.1661, 0.5579], ["C", 0.8326, 0.5001, 0.5585], ["C", 0.9987, 0.8321, 0.5563], ["C", 0.9999, 0.3337, 0.5567], ["Si", 0.1673, 0.667, 0.5177], ["Si", 0.3324, 0.9994, 0.5173], ["Si", 0.1667, 0.1668, 0.5182], ["Si", 0.3332, 0.5002, 0.5186], ["Si", 0.4999, 0.8331, 0.5178], ["Si", 0.5, 0.3334, 0.5185], ["Si", 0.6668, 0.6671, 0.5179], ["Si", 0.8335, 0.0002, 0.5183], ["Si", 0.667, 0.1669, 0.5183], ["Si", 0.833, 0.4999, 0.5185], ["Si", 0.9997, 0.833, 0.5177], ["Si", 0.0001, 0.3333, 0.518], ["C", 0.1667, 0.5, 0.5049], ["C", 0.3333, 0.8333, 0.5049], ["C", 0.1667, 1.0, 0.5049], ["C", 0.3333, 0.3333, 0.5049], ["C", 0.5, 0.6667, 0.5049], ["C", 0.5, 0.1667, 0.5049], ["C", 0.6667, 0.5, 0.5049], ["C", 0.8333, 0.8333, 0.5049], ["C", 0.6667, 1.0, 0.5049], ["C", 0.8333, 0.3333, 0.5049], ["C", 0.0, 0.6667, 0.5049], ["C", 0.0, 0.1667, 0.5049], ["Si", 0.1667, 0.5, 0.4655], ["Si", 0.3333, 0.8333, 0.4655], ["Si", 0.1667, 1.0, 0.4655], ["Si", 0.3333, 0.3333, 0.4655], ["Si", 0.5, 0.6667, 0.4655], ["Si", 0.5, 0.1667, 0.4655], ["Si", 0.6667, 0.5, 0.4655], ["Si", 0.8333, 0.8333, 0.4655], ["Si", 0.6667, 1.0, 0.4655], ["Si", 0.8333, 0.3333, 0.4655], ["Si", 0.0, 0.6667, 0.4655], ["Si", 0.0, 0.1667, 0.4655], ["C", 0.1667, 0.6667, 0.4523], ["C", 0.3333, 0.0, 0.4523], ["C", 0.1667, 0.1667, 0.4523], ["C", 0.3333, 0.5, 0.4523], ["C", 0.5, 0.8333, 0.4523], ["C", 0.5, 0.3333, 0.4523], ["C", 0.6667, 0.6667, 0.4523], ["C", 0.8333, 0.0, 0.4523], ["C", 0.6667, 0.1667, 0.4523], ["C", 0.8333, 0.5, 0.4523], ["C", 0.0, 0.8333, 0.4523], ["C", 0.0, 0.3333, 0.4523], ["Si", 0.1667, 0.6667, 0.4131], ["Si", 0.3333, 0.0, 0.4131], ["Si", 0.1667, 0.1667, 0.4131], ["Si", 0.3333, 0.5, 0.4131], ["Si", 0.5, 0.8333, 0.4131], ["Si", 0.5, 0.3333, 0.4131], ["Si", 0.6667, 0.6667, 0.4131], ["Si", 0.8333, 0.0, 0.4131], ["Si", 0.6667, 0.1667, 0.4131], ["Si", 0.8333, 0.5, 0.4131], ["Si", 0.0, 0.8333, 0.4131], ["Si", 0.0, 0.3333, 0.4131], ["C", 1.0, 0.5, 0.4001], ["C", 0.1667, 0.8333, 0.4001], ["C", 0.0, 0.0, 0.4001], ["C", 0.1667, 0.3333, 0.4001], ["C", 0.3333, 0.6667, 0.4001], ["C", 0.3333, 0.1667, 0.4001], ["C", 0.5, 0.5, 0.4001], ["C", 0.6667, 0.8333, 0.4001], ["C", 0.5, 1.0, 0.4001], ["C", 0.6667, 0.3333, 0.4001], ["C", 0.8333, 0.6667, 0.4001], ["C", 0.8333, 0.1667, 0.4001], ["Si", 1.0, 0.5, 0.3607], ["Si", 0.1667, 0.8333, 0.3607], ["Si", 0.0, 0.0, 0.3607], ["Si", 0.1667, 0.3333, 0.3607], ["Si", 0.3333, 0.6667, 0.3607], ["Si", 0.3333, 0.1667, 0.3607], ["Si", 0.5, 0.5, 0.3607], ["Si", 0.6667, 0.8333, 0.3607], ["Si", 0.5, 1.0, 0.3607], ["Si", 0.6667, 0.3333, 0.3607], ["Si", 0.8333, 0.6667, 0.3607], ["Si", 0.8333, 0.1667, 0.3607], ["C", 0.1667, 0.6667, 0.3475], ["C", 0.3333, 0.0, 0.3475], ["C", 0.1667, 0.1667, 0.3475], ["C", 0.3333, 0.5, 0.3475], ["C", 0.5, 0.8333, 0.3475], ["C", 0.5, 0.3333, 0.3475], ["C", 0.6667, 0.6667, 0.3475], ["C", 0.8333, 0.0, 0.3475], ["C", 0.6667, 0.1667, 0.3475], ["C", 0.8333, 0.5, 0.3475], ["C", 0.0, 0.8333, 0.3475], ["C", 0.0, 0.3333, 0.3475], ["H", 0.1667, 0.6667, 0.3253], ["H", 0.3333, 0.0, 0.3253], ["H", 0.1667, 0.1667, 0.3253], ["H", 0.3333, 0.5, 0.3253], ["H", 0.5, 0.8333, 0.3253], ["H", 0.5, 0.3333, 0.3253], ["H", 0.6667, 0.6667, 0.3253], ["H", 0.8333, 0.0, 0.3253], ["H", 0.6667, 0.1667, 0.3253], ["H", 0.8333, 0.5, 0.3253], ["H", 0.0, 0.8333, 0.3253], ["H", 0.0, 0.3333, 0.3253], ["Si", 0.9992, 0.5019, 0.0014], ["Si", 0.1678, 0.8327, 0.0007], ["Si", 0.9989, 0.9948, 0.0027], ["Si", 0.1619, 0.3286, 0.999], ["Si", 0.3308, 0.6671, 0.9979], ["Si", 0.3275, 0.1632, 0.9995], ["Si", 0.4993, 0.5006, 0.9986], ["Si", 0.6711, 0.8339, 0.0004], ["Si", 0.5003, 0.0038, 0.0003], ["Si", 0.6715, 0.3349, 0.0], ["Si", 0.8311, 0.6644, 0.0019], ["Si", 0.8337, 0.1655, 0.0009], ["C", 0.1685, 0.6669, 0.0132], ["C", 0.3335, 0.0013, 0.0134], ["C", 0.1651, 0.1653, 0.0135], ["C", 0.3314, 0.4994, 0.0109], ["C", 0.5004, 0.8337, 0.011], ["C", 0.4991, 0.3323, 0.0108], ["C", 0.6636, 0.6645, 0.0134], ["C", 0.8342, 0.9997, 0.014], ["C", 0.667, 0.1671, 0.0135], ["C", 0.832, 0.4997, 0.0144], ["C", 0.9997, 0.8294, 0.0142], ["C", 0.9999, 0.3338, 0.0129], ["Si", 0.1675, 0.6667, 0.0524], ["Si", 0.3334, 0.0006, 0.0525], ["Si", 0.1666, 0.1666, 0.0526], ["Si", 0.3327, 0.5001, 0.0515], ["Si", 0.4997, 0.8331, 0.0517], ["Si", 0.4998, 0.333, 0.0516], ["Si", 0.6656, 0.6659, 0.0526], ["Si", 0.8334, 1.0, 0.0529], ["Si", 0.6666, 0.1669, 0.0526], ["Si", 0.8328, 0.4997, 0.053], ["Si", 0.0001, 0.8323, 0.053], ["Si", 0.0002, 0.3333, 0.0523], ["C", 0.1667, 0.5, 0.0654], ["C", 0.3333, 0.8333, 0.0654], ["C", 0.1667, 1.0, 0.0654], ["C", 0.3333, 0.3333, 0.0654], ["C", 0.5, 0.6667, 0.0654], ["C", 0.5, 0.1667, 0.0654], ["C", 0.6667, 0.5, 0.0654], ["C", 0.8333, 0.8333, 0.0654], ["C", 0.6667, 1.0, 0.0654], ["C", 0.8333, 0.3333, 0.0654], ["C", 0.0, 0.6667, 0.0654], ["C", 0.0, 0.1667, 0.0654], ["Si", 0.1667, 0.5, 0.1048], ["Si", 0.3333, 0.8333, 0.1048], ["Si", 0.1667, 1.0, 0.1048], ["Si", 0.3333, 0.3333, 0.1048], ["Si", 0.5, 0.6667, 0.1048], ["Si", 0.5, 0.1667, 0.1048], ["Si", 0.6667, 0.5, 0.1048], ["Si", 0.8333, 0.8333, 0.1048], ["Si", 0.6667, 1.0, 0.1048], ["Si", 0.8333, 0.3333, 0.1048], ["Si", 0.0, 0.6667, 0.1048], ["Si", 0.0, 0.1667, 0.1048], ["C", 0.1667, 0.6667, 0.1179], ["C", 0.3333, 0.0, 0.1179], ["C", 0.1667, 0.1667, 0.1179], ["C", 0.3333, 0.5, 0.1179], ["C", 0.5, 0.8333, 0.1179], ["C", 0.5, 0.3333, 0.1179], ["C", 0.6667, 0.6667, 0.1179], ["C", 0.8333, 0.0, 0.1179], ["C", 0.6667, 0.1667, 0.1179], ["C", 0.8333, 0.5, 0.1179], ["C", 0.0, 0.8333, 0.1179], ["C", 0.0, 0.3333, 0.1179], ["Si", 0.1667, 0.6667, 0.1572], ["Si", 0.3333, 0.0, 0.1572], ["Si", 0.1667, 0.1667, 0.1572], ["Si", 0.3333, 0.5, 0.1572], ["Si", 0.5, 0.8333, 0.1572], ["Si", 0.5, 0.3333, 0.1572], ["Si", 0.6667, 0.6667, 0.1572], ["Si", 0.8333, 0.0, 0.1572], ["Si", 0.6667, 0.1667, 0.1572], ["Si", 0.8333, 0.5, 0.1572], ["Si", 0.0, 0.8333, 0.1572], ["Si", 0.0, 0.3333, 0.1572], ["C", 1.0, 0.5, 0.1702], ["C", 0.1667, 0.8333, 0.1702], ["C", 0.0, 0.0, 0.1702], ["C", 0.1667, 0.3333, 0.1702], ["C", 0.3333, 0.6667, 0.1702], ["C", 0.3333, 0.1667, 0.1702], ["C", 0.5, 0.5, 0.1702], ["C", 0.6667, 0.8333, 0.1702], ["C", 0.5, 1.0, 0.1702], ["C", 0.6667, 0.3333, 0.1702], ["C", 0.8333, 0.6667, 0.1702], ["C", 0.8333, 0.1667, 0.1702], ["Si", 1.0, 0.5, 0.2096], ["Si", 0.1667, 0.8333, 0.2096], ["Si", 0.0, 0.0, 0.2096], ["Si", 0.1667, 0.3333, 0.2096], ["Si", 0.3333, 0.6667, 0.2096], ["Si", 0.3333, 0.1667, 0.2096], ["Si", 0.5, 0.5, 0.2096], ["Si", 0.6667, 0.8333, 0.2096], ["Si", 0.5, 1.0, 0.2096], ["Si", 0.6667, 0.3333, 0.2096], ["Si", 0.8333, 0.6667, 0.2096], ["Si", 0.8333, 0.1667, 0.2096], ["C", 0.1667, 0.6667, 0.2227], ["C", 0.3333, 0.0, 0.2227], ["C", 0.1667, 0.1667, 0.2227], ["C", 0.3333, 0.5, 0.2227], ["C", 0.5, 0.8333, 0.2227], ["C", 0.5, 0.3333, 0.2227], ["C", 0.6667, 0.6667, 0.2227], ["C", 0.8333, 0.0, 0.2227], ["C", 0.6667, 0.1667, 0.2227], ["C", 0.8333, 0.5, 0.2227], ["C", 0.0, 0.8333, 0.2227], ["C", 0.0, 0.3333, 0.2227], ["H", 0.1667, 0.6667, 0.245], ["H", 0.3333, 0.0, 0.245], ["H", 0.1667, 0.1667, 0.245], ["H", 0.3333, 0.5, 0.245], ["H", 0.5, 0.8333, 0.245], ["H", 0.5, 0.3333, 0.245], ["H", 0.6667, 0.6667, 0.245], ["H", 0.8333, 0.0, 0.245], ["H", 0.6667, 0.1667, 0.245], ["H", 0.8333, 0.5, 0.245], ["H", 0.0, 0.8333, 0.245], ["H", 0.0, 0.3333, 0.245], ["O", 0.3815, 0.014, 0.6901], ["O", 0.6556, 0.0582, 0.7237], ["O", 0.6533, 0.8309, 0.6044], ["Nb", 0.6566, 0.6492, 0.633], ["O", 0.9223, 0.8607, 0.8691], ["O", 0.5247, 0.5243, 0.6046], ["O", 0.1414, 0.4941, 0.6504], ["O", 0.3006, 0.1456, 0.9648], ["O", 0.5455, 0.7133, 0.6516], ["O", 0.9367, 0.0977, 0.7537], ["O", 0.1277, 0.4057, 0.8764], ["Nb", 0.0016, 0.2945, 0.6326], ["O", 0.836, 0.8094, 0.65], ["O", 0.9979, 0.1703, 0.6554], ["Nb", 0.3502, 0.4525, 0.8], ["O", 0.1972, 0.9116, 0.8547], ["Hf", 0.9391, 0.4181, 0.8782], ["Nb", 0.05, 0.1932, 0.7847], ["O", 0.3285, 0.1348, 0.6032], ["O", 0.4515, 0.657, 0.8032], ["O", 0.5748, 0.0749, 0.647], ["O", 0.921, 0.7264, 0.9216], ["Nb", 0.9312, 0.0256, 0.855], ["O", 0.8184, 0.0819, 0.8735], ["O", 0.6751, 0.5023, 0.6506], ["Nb", 0.3647, 0.0467, 0.6347], ["O", 0.1506, 0.325, 0.6048], ["O", 0.825, 0.3383, 0.9171], ["O", 0.4884, 0.4482, 0.8847], ["Nb", 0.2723, 0.6521, 0.9241], ["O", 0.9931, 0.5162, 0.968], ["O", 0.257, 0.8207, 0.9127], ["Nb", 0.2645, 0.3504, 0.876], ["O", 0.0813, 0.5401, 0.9177], ["O", 0.6598, 0.7235, 0.9178], ["Nb", 0.1564, 0.6496, 0.6317], ["O", 0.6502, 0.9942, 0.9189], ["O", 0.9074, 0.3537, 0.838], ["Nb", 0.5485, 0.8523, 0.8151], ["O", 0.6458, 0.9203, 0.7794], ["Hf", 0.13, 0.1467, 0.9397], ["O", 0.1744, 0.9821, 0.6498], ["O", 0.3246, 0.8287, 0.6465], ["O", 0.3389, 0.5179, 0.9154], ["O", 0.38, 0.84, 0.8275], ["O", 0.8299, 0.686, 0.6044], ["Nb", 0.5938, 0.9192, 0.8837], ["O", 0.3689, 0.0781, 0.8057], ["O", 0.2342, 0.2141, 0.7863], ["O", 0.338, 0.6894, 0.605], ["O", 0.9906, 0.6174, 0.8749], ["O", 0.8484, 0.176, 0.6046], ["Hf", 0.3187, 0.9879, 0.9398], ["O", 0.6982, 0.3428, 0.9658], ["O", 0.9971, 0.9766, 0.9685], ["Nb", 0.8389, 0.8375, 0.941], ["O", 0.5124, 0.0246, 0.8723], ["O", 0.2726, 0.2655, 0.9108], ["O", 0.8842, 0.2487, 0.7844], ["O", 0.638, 0.1777, 0.7716], ["Nb", 0.7415, 0.0864, 0.7574], ["Hf", 0.6886, 0.1672, 0.9411], ["Nb", 0.7574, 0.2646, 0.812], ["O", 0.4406, 0.1912, 0.74], ["O", 0.8478, 0.3346, 0.6496], ["O", 0.6262, 0.0765, 0.8236], ["O", 0.0242, 0.5103, 0.6033], ["O", 0.3364, 0.4011, 0.8374], ["O", 0.3262, 0.6742, 0.9627], ["Hf", 0.5199, 0.8693, 0.6313], ["O", 0.1502, 0.3036, 0.9654], ["Hf", 0.8645, 0.523, 0.9401], ["O", 0.4112, 0.1957, 0.8608], ["Hf", 0.0684, 0.818, 0.8885], ["O", 0.018, 0.6863, 0.647], ["O", 0.8251, 0.6619, 0.9676], ["Nb", 0.0036, 0.8518, 0.6313], ["O", 0.1831, 0.8427, 0.9672], ["O", 0.4871, 0.4379, 0.7794], ["O", 0.8248, 0.1575, 0.9672], ["O", 0.4518, 0.225, 0.6501], ["Hf", 0.4758, 0.2422, 0.7785], ["Nb", 0.5246, 0.5337, 0.9244], ["O", 0.9261, 0.0101, 0.9219], ["O", 0.1523, 0.8226, 0.6033], ["Nb", 0.3781, 0.0173, 0.8408], ["O", 0.1619, 0.4044, 0.7879], ["O", 0.652, 0.4564, 0.9206], ["O", 0.713, 0.3468, 0.8705], ["O", 0.6645, 0.3245, 0.6059], ["O", 0.4286, 0.7509, 0.893], ["O", 0.4712, 0.9845, 0.6021], ["O", 0.121, 0.1579, 0.8644], ["O", 0.5039, 0.1605, 0.919], ["O", 0.6438, 0.2935, 0.6897], ["Nb", 0.5494, 0.2972, 0.8886], ["Nb", 0.5251, 0.1369, 0.7098], ["O", 0.0048, 0.9828, 0.6036], ["O", 0.701, 0.8373, 0.9668], ["O", 0.6521, 0.3546, 0.8077], ["O", 0.5026, 0.5095, 0.9638], ["O", 0.5009, 0.0247, 0.9659], ["Nb", 0.6699, 0.316, 0.6459], ["O", 0.6472, 0.8486, 0.8469], ["O", 0.9512, 0.0683, 0.8156], ["O", 0.1641, 0.9941, 0.9178]]}, "definitions": "The barrier for holes is the channel's valence edge less the insulator's, and that for electrons is the insulator's conduction edge less the channel's. By our own rule, the glass's valence edge passes over one filled level for every 20 anions, which in oxides usually puts it 0.2 to 0.7 eV under the highest, and with nitrogen can put it further. Its conduction edge passes over up to as many empty levels that are spread over fewer than ten atoms.", "run_times": ["r²SCAN and HSE06 on the channel's crystal (8 atoms): 8 s on 16 vCPUs (Intel Xeon).", "melt, quench and vibrations of the glass with PET-MAD, 6 runs (97 atoms): 1,146 to 1,656 s each on 4 vCPUs (Intel Xeon).", "r²SCAN relaxation of the glass in the DFT code, 6 runs (97 atoms): 334 to 784 s each on 16 vCPUs (AMD EPYC).", "levels of the glass in the DFT code, once with HSE06 and twice with dielectric-dependent PBE0, 6 runs (97 atoms): 303 to 665 s each on 16 vCPUs (AMD EPYC, Intel Xeon).", "melt and quench of the insulator on the channel with PET-MAD, 10 runs (274 atoms): 1,263 to 2,039 s each on 16 vCPUs (AMD EPYC).", "r²SCAN relaxation of the stack in the DFT code, 10 runs (370 atoms): 253 to 561 s each on 16 vCPUs (AMD EPYC, Intel Xeon)."]}